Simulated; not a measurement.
{"formula": "Na5YMo4O16", "space_group": "I4_1/a", "property": "effective masses", "method": {"name": "r²SCAN without spin–orbit coupling or phonons, as the bare bands' conductivity masses, averaged over each edge's carriers at 300 K", "program": "The DFT code and BoltzTraP2 26.3.1"}, "notes": ["A carrier's mass is the harmonic mean over directions.", "The distance to the next band is the least at one k-point, among the states within 0.1 eV of the edge.", "A density-of-states mass gives the effective density of states at 300 K, and can lie under the conductivity mass where a band isn't parabolic.", "The remaining notes are on the crystal's structure and ground state.", "In a wide-gap oxide of Ti, V, Nb, Ta, Mo or W, the gap in r²SCAN is typically 0 to 15% below the measured edge of absorption, by our tests."], "caution": "Some of these results are doubtful; see the notes after them.", "values": {"electron_mass_mₑ": 4.9, "electron_masses_by_direction_mₑ": {"in the ab plane": 4.2, "along c": 7.7}, "electron_density_of_states_mass_mₑ": 4.4, "effective_density_of_conduction_states_at_300_K_per_cm3": 2.3e+20, "conduction_bottom_at": "Γ", "distance_to_the_next_conduction_band_eV": 0.02, "hole_mass_mₑ": 12, "hole_masses_by_direction_mₑ": {"in the ab plane": 12, "along c": 13}, "hole_density_of_states_mass_mₑ": 13, "effective_density_of_valence_states_at_300_K_per_cm3": 1.1e+21, "valence_top_at": "Γ", "distance_to_the_next_valence_band_eV": 0.0}, "structure": {"origin_choice": 2, "cell": {"a": 11.382, "c": 11.332}, "sites": [["Na", "4a", 0, 0.25, 0.125], ["Na", "16f", 0.1207, 0.0458, 0.8435], ["Y", "4b", 0, 0.25, 0.625], ["Mo", "16f", 0.0935, 0.0681, 0.3626], ["O", "16f", 0.0303, 0.398, 0.275], ["O", "16f", 0.0611, 0.3628, 0.7892], ["O", "16f", 0.0827, 0.4295, 0.5613], ["O", "16f", 0.1803, 0.4656, 0.9805]], "relaxed_in": "r²SCAN", "starting_structure": "a measured one from the Crystallography Open Database"}, "ground_state": {"method": "r²SCAN", "program": "dft", "energy_above_hull_meV_per_atom": 0, "magnetic_order": "none"}, "notes_on_the_results": {"notes": ["Two bands meet at the valence top, to within 5 meV."], "on_the_method": {"known_error": "We have no test on bands as narrow as its electrons' and holes', whose masses depend strongly on the functional, and whose real carriers often hop as small polarons."}}, "run_times": {"this_property": ["r²SCAN single point with band energies, 5 runs (52 atoms, 16 k-points): from 16 s (bands at 14 k-points) to 3.4 min (bands at 320 k-points) on 16 vCPUs (AMD EPYC), summing to 7.9 min.", "BoltzTraP2, band interpolation and Boltzmann transport (52 atoms, 27 bands, 123 irreducible k-points): 6 s on 4 vCPUs (AMD EPYC).", "Together these used 2.1 vCPU-hours."]}}